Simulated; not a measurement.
{"formula": "Sc3SiC3", "space_group": "Cmcm", "property": "orbital make-up of the electronic states", "method": {"name": "r²SCAN, with Löwdin's projections of the states", "program": "our DFT code", "known_error": "In our tests on 61 crystals, our DFT code and VASP agreed within 0.05 eV on a centre and 1 point on a share nine times in ten, but another choice of orbitals often changes a share by 10 to 60% of itself, and typically moves a centre by 0.1 eV, or by 0.3 for an early metal's d and 0.7 for a metal's p."}, "notes": ["Our DFT code projects the states on free atoms' orbitals, made orthogonal by Löwdin's method, and our own script averages over energy, so counts and shares are approximate.", "A shell's centre is the mean energy of the middle 80% of its filled states, over all its element's atoms, and its marks are the means around their 10% and 90% points. Its count includes its share of the bonds, so a formally empty shell has one too.", "Energies are from the Fermi level, and states are counted down to −17 eV. A shell may have gaps between its marks, so its centre is a mean and needn't be a level. Weight in a distant band can pull a mark far out, and the centre too.", "Densities of states are of both spins, and are converged to about 5%, except beside narrow peaks and in dips. Those at the Fermi level are averaged over about 0.1 eV, so beside a steep edge they take in its tail.", "The rest of the states lies in shells that aren't named, such as most elements' outer s, or in no orbital, as between the atoms. Most metals' empty p shells aren't projected on, so their neighbours' counts and shares take in part of that weight.", "The d shell of Sc is wide enough to take in part of the neighbours' states, so its weight in the filled states and at the Fermi level can be too high."], "values": {"filled_shells": {"Sc 3d": {"electrons_per_atom": 1.7, "centre_eV": null, "lower_mark_eV": null, "upper_mark_eV": -0.5}, "Si 3p": {"electrons_per_atom": 2.5, "centre_eV": null, "lower_mark_eV": null, "upper_mark_eV": -1.7}, "C 2p": {"electrons_per_atom": 3.6, "centre_eV": -2.49, "lower_mark_eV": -5.0, "upper_mark_eV": -0.9}}, "states_at_the_fermi_level_per_eV_per_atom": 0.25, "mean_states_per_eV_per_atom_in_ranges_from_the_fermi_level": {"−1.5 to 0 eV": 0.49, "−0.3 to 0 eV": 0.3, "0 to 0.3 eV": 0.25, "0 to 1.5 eV": 0.22}, "shares_at_the_fermi_level_percent": {"Sc 3d": 49, "C 2p": 34, "Si 3p": 9, "the rest": 9}, "states_at_the_fermi_level_per_eV_per_atom_of_its_element": {"Sc 3d": 0.28, "Si 3p": 0.15, "C 2p": 0.2}}, "structure": {"cell": {"a": 8.156, "b": 9.812, "c": 4.639}, "sites": [["Sc", "4c", 0, 0.1062, 0.25], ["Sc", "8g", 0.2267, 0.3796, 0.25], ["Si", "4c", 0, 0.6918, 0.25], ["C", "4c", 0, 0.8836, 0.25], ["C", "8g", 0.2115, 0.6233, 0.25]], "relaxed_in": "r²SCAN", "starting_structure": "a calculated one from the Alexandria database"}, "ground_state": {"method": "r²SCAN", "program": "our DFT code", "energy_above_hull_meV_per_atom": 11, "magnetic_order": "none"}, "notes_on_the_results": {"notes": ["Part of Sc 3d lies far down, among the s bands, which pull its lower mark down to −8.1 eV, and can pull its centre too, which comes out at −2.53 eV, so neither is given as a value.", "Part of Si 3p lies far down, among the s bands, which pull its lower mark down to −10.6 eV, and can pull its centre too, which comes out at −5.58 eV, so neither is given as a value.", "Within 1.5 eV of the Fermi level the density of states, per eV and atom and averaged over about 0.1 eV, is highest (1.28) at the lower end of that range. Within 1.5 eV of the Fermi level it is lowest (0.11) at +0.80 eV."]}, "run_times": {"this_property": ["Our DFT code, r²SCAN single point with density of states (14 atoms, 288 k-points, 1,694-point k-mesh for the density of states): 26 s on 16 vCPUs (AMD EPYC)."]}}